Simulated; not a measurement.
{"formula": "CaS", "space_group": "Fm-3m", "property": "relaxed structure and ground state", "method": {"name": "r²SCAN", "program": "dft", "in_general": "The crystal is relaxed with density functional theory in a plane-wave PAW code, using r²SCAN, a meta-GGA functional, with spin. DFT starts from a learned potential's guess (PET-MAD or PET-OMat) where that lies near the starting structure, and from the starting structure too where the guess goes far. A few collinear magnetic orders are tried wherever a moment survives, and the relaxation keeps the starting symmetry unless such an order lowers it. All this is at 0 K, for perfectly ordered crystals, without zero-point energy, spin–orbit coupling, a Hubbard U or long-range dispersion forces."}, "values": {"volume_Å3_per_atom": 23.1, "density_g_per_cm3": 2.59, "formation_energy_eV_per_atom": -2.461, "cohesive_energy_eV_per_atom": 4.98, "band_gap_eV": 2.8, "least_direct_gap_eV": 3.63, "magnetic_order": "none"}, "structure": {"cell": {"a": 5.696}, "sites": [["Ca", "4a", 0, 0, 0], ["S", "4b", 0.5, 0.5, 0.5]], "relaxed_in": "r²SCAN", "starting_structure": "a measured one from the Crystallography Open Database", "before_relaxation": {"space_group": "Fm-3m", "cell": {"a": 5.69}, "sites": [["Ca", "4a", 0, 0, 0], ["S", "4b", 0.5, 0.5, 0.5]]}}, "measured": ["Measured at an unlisted temperature: a = 5.690 Å (Wyckoff, Crystal Structures, volume 1, 1963; COD 9008606). The relaxed volume is 0.3% larger."], "notes_on_the_results": {"notes": ["Relaxed CaS: space group Fm-3m, 2 atoms in the primitive cell, 23.10 Å³ per atom, 2.59 g/cm³", "Neighbours: Ca has 6 S at 2.85 Å [CaS₆ octahedron]. S has 6 Ca at 2.85 Å.", "Formation energy: −2.461 eV per atom, from fcc Ca (space group Fm-3m) and orthorhombic S₈ (space group Fddd).", "Cohesive energy: 4.98 eV per atom, from free atoms. The elements' own are Ca 2.08, S 2.95. The calculated values leave out spin–orbit coupling.", "Magnetism: no moments survive from a start with parallel spins.", "Band gap (r²SCAN): 2.80 eV, indirect, from Γ to X. The least direct gap is 3.63 eV, at X."]}, "run_times": {"this_calculation": ["r²SCAN single point, 2 runs (2 atoms): 1 s (9×9×9 k-mesh) and 2 s (6×6×6 k-mesh, spin-polarised) on 4 vCPUs.", "r²SCAN relaxation (2 atoms, 6×6×6 k-mesh, 4 steps): 2 s on 4 vCPUs (Intel Xeon 6975P-C).", "r²SCAN single point with band energies, 2 runs (2 atoms, 6×6×6 k-mesh): 1 s (bands at 52 k-points) and 2 s (bands at 5 k-points) on 4 vCPUs (Intel Xeon).", "Together these used 32 vCPU-seconds."]}}